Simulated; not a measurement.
{"formula": "FeNi3Pt4", "space_group": "I4/mmm", "property": "Bader charges", "method": {"name": "r²SCAN, with Bader's analysis of the density", "program": "our DFT code", "known_error": "In our tests on over 100 crystals, our DFT code's and VASP's mean charges of an element differed by 0.01 e in the median, and by about 0.3 e at most, in perchlorates, where our DFT code's match a calculation with all the electrons."}, "notes": ["Sites are numbered by element in the order of the structure's list, and are given only where an element's atoms differ by 0.05 e or more.", "A Bader charge is not an oxidation state: in a salt it's usually smaller, and in an alloy it also counts how the atoms share the space.", "Our own script averages the atoms' charges, and gives any maximum of the density on a bond between two like atoms of a non-metal or metalloid to those atoms.", "Electrons between the atoms, as in an electride, count as an atom's unless the density has a maximum there.", "The values leave out spin–orbit coupling.", "The remaining notes are on the crystal's structure and ground state.", "r²SCAN can give a metal moments that are too large, or that the real one lacks, and can choose the wrong order."], "structure": {"cell": {"a": 3.839, "c": 14.447}, "sites": [["Fe", "2a", 0, 0, 0], ["Ni", "2b", 0, 0, 0.5], ["Ni", "4e", 0, 0, 0.2515], ["Pt", "8g", 0, 0.5, 0.1248]], "relaxed_in": "r²SCAN", "starting_structure": "a calculated one from the Alexandria database"}, "values": {"mean_charges_e": {"Fe": 0.94, "Ni": 0.38, "Pt": -0.52}, "charges_of_unlike_sites_e": {"Ni1": 0.34, "Ni2": 0.4}, "mean_basin_volumes_Å3": {"Fe": 9.3, "Ni": 10.1, "Pt": 16.7}}, "ground_state": {"method": "r²SCAN", "program": "our DFT code", "energy_above_hull_meV_per_atom": 0, "magnetic_order": "ferromagnetic"}, "run_times": {"this_property": ["Our DFT code, r²SCAN single point with Bader charges (8 atoms, 800 k-points, spin-polarised): 1.8 min on 4 vCPUs (AMD EPYC)."]}}